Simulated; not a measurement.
{"formula": "Ca2AlTaO6", "space_group": "P2_1/c", "property": "relaxed structure and ground state", "method": {"name": "RPBE", "program": "dft", "in_general": "The crystal is relaxed with density functional theory in a plane-wave PAW code, using RPBE, a GGA functional, with spin. DFT starts from a learned potential's guess (PET-MAD or PET-OMat) where that lies near the starting structure, and from the starting structure too where the guess goes far. A few collinear magnetic orders are tried wherever a moment survives, and the relaxation keeps the starting symmetry unless such an order lowers it. All this is at 0 K, for perfectly ordered crystals, without zero-point energy, spin–orbit coupling, a Hubbard U or long-range dispersion forces."}, "structure": {"cell": {"a": 5.452, "b": 5.521, "c": 9.462, "beta": 125.07}, "sites": [["Ca", "4e", 0.2415, 0.0351, 0.749], ["Al", "2a", 0, 0, 0], ["Ta", "2d", 0.5, 0, 0.5], ["O", "4e", 0.1725, 0.2174, 0.4628], ["O", "4e", 0.2448, 0.7108, 0.462], ["O", "4e", 0.3181, 0.0167, 0.2461]], "relaxed_in": "RPBE", "starting_structure": "a calculated one from the Open Quantum Materials Database", "before_relaxation": {"space_group": "P2_1/c", "cell": {"a": 5.363, "b": 5.422, "c": 9.299, "beta": 125.05}, "sites": [["Ca", "4e", 0.2402, 0.0368, 0.7486], ["Al", "2a", 0, 0, 0], ["Ta", "2d", 0.5, 0, 0.5], ["O", "4e", 0.1678, 0.2178, 0.4607], ["O", "4e", 0.2423, 0.7085, 0.4599], ["O", "4e", 0.3206, 0.0173, 0.2447]]}}, "values": {"volume_Å3_per_atom": 11.65, "density_g_per_cm3": 5.47, "formation_energy_eV_per_atom": -2.867, "band_gap_eV": 4.22, "least_direct_gap_eV": 4.29, "magnetic_order": "none"}, "notes_on_the_results": {"notes": ["Relaxed Ca₂AlTaO₆: space group P2_1/c, 20 atoms in the primitive cell, 11.65 Å³ per atom, 5.47 g/cm³", "Neighbours: Ca has 10 O (8 at 2.39 to 2.73 and 2 at 3.08 to 3.09 Å) [2 more O at 3.26 to 3.27 Å]. Al has 6 O at 1.95 Å [AlO₆ octahedron]. Ta has 6 O at 2.01 Å [TaO₆ octahedron]. O1 has 1 Al at 1.95 Å, 1 Ta at 2.01 Å (Al–O–Ta 156°) and 3 Ca (1 at 2.42, 1 at 2.64 and 1 at 2.70 Å). O2 has 1 Al at 1.95 Å, 1 Ta at 2.01 Å (Al–O–Ta 156°) and 3 Ca (1 at 2.42, 1 at 2.63 and 1 at 2.73 Å). O3 has 1 Al at 1.95 Å, 1 Ta at 2.01 Å (Al–O–Ta 156°) and 4 Ca (2 at 2.39 to 2.51 and 2 at 3.08 to 3.09 Å). The shortest Ca–Al distance is 3.21 Å, Ca–Ta 3.22 Å, Ca–Ca 3.82 Å and Al–Ta 3.87 Å.", "Formation energy: −2.867 eV per atom, from fcc Ca (space group Fm-3m), fcc Al (space group Fm-3m), bcc Ta (space group Im-3m) and O₂ molecules.", "Magnetism: no moments survive from a start with parallel spins.", "Band gap (RPBE): 4.22 eV, indirect, from a point near k = (0.39, 0.33, −0.39) to Γ. The least direct gap is 4.29 eV, at Γ. Here k is in the reciprocal axes of the conventional cell."]}, "run_times": {"this_calculation": ["RPBE single point, 2 runs (20 atoms): 17 s (36 k-points, spin-polarised) and 26 s (168 k-points) on 4 vCPUs (Intel Xeon).", "RPBE relaxation (20 atoms, 36 k-points, 6 steps): 17 s on 4 vCPUs (Intel Xeon).", "RPBE single point with band energies (20 atoms, 36 k-points, bands at 92 k-points): 8 s on 16 vCPUs (AMD EPYC).", "RPBE single point with band energies, 2 runs (20 atoms, 36 k-points): 10 s (bands at 10 k-points) and 17 s (bands at 38 k-points) on 4 vCPUs (Intel Xeon).", "Together these used 7.9 vCPU-minutes."]}}